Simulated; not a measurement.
{"formula": "ScGaAl2S6", "space_group": "C2/c", "property": "spin–orbit splittings at the band edges", "method": {"name": "r²SCAN with spin–orbit coupling", "program": "dft", "known_error": "In our tests on 11 semiconductors with no atom heavier than tellurium, r²SCAN's split-off energies were typically 5% under the measured ones (in Carrier and Wei, arXiv:cond-mat/0403409), while its gaps are usually too narrow, and its spin splittings have had only one test against measurement (Sakano et al., arXiv:1205.3005)."}, "notes": ["The bands, and so the gap, were made self-consistent with spin–orbit coupling, with no atom moved.", "The crystal has an inversion, which with time reversal keeps every level twofold, so no band's spins are split.", "Coordinates of k are in the reciprocal axes of the conventional cell.", "The remaining notes are on the crystal's structure and ground state.", "The gap in r²SCAN is typically 20 to 30% too narrow, by our tests."], "values": {"r²SCAN_gap_without_the_coupling_eV": 1.53, "r²SCAN_gap_with_the_coupling_eV": 1.53, "valence_top_at": "zone-boundary point k = (1, 0, 0)", "conduction_bottom_at": "near k = (0.67, 0, −0.34)", "valence_spin_splitting_meV": 0, "valence_spin_splitting_coefficient_α_eV_Å": 0, "conduction_spin_splitting_meV": 0, "conduction_spin_splitting_coefficient_α_eV_Å": 0}, "structure": {"cell": {"a": 11.89, "b": 11.09, "c": 6.286, "beta": 101.58}, "sites": [["Sc", "4e", 0, 0.0923, 0.25], ["Ga", "4e", 0, 0.7228, 0.25], ["Al", "8f", 0.1858, 0.4107, 0.2947], ["S", "8f", 0.1177, 0.0922, 0.6374], ["S", "8f", 0.1197, 0.2481, 0.0962], ["S", "8f", 0.1327, 0.4158, 0.6201]], "relaxed_in": "r²SCAN", "starting_structure": "a calculated one from the Alexandria database"}, "ground_state": {"method": "r²SCAN", "program": "dft", "energy_above_hull_meV_per_atom": 89, "magnetic_order": "none"}, "notes_on_the_results": {"notes": ["Without the coupling, neither edge is a threefold level that lies clear of the other bands, so no split-off energy is given."]}, "run_times": {"this_property": ["r²SCAN+SOC single point with band energies (20 atoms, 24 k-points, with a search for the band edges over many further k-points): 17 s on 16 vCPUs (AMD EPYC)."]}}